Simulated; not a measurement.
{"formula": "Cs3B6H12Se4Br", "space_group": "P6_3mc", "property": "point defect", "of": {"defect": "F on Se's site", "site": ["Se", "6c", 0.2258, 0.7742, 0.5969]}, "method": {"name": "r²SCAN supercell at one k-point, searched from several starting structures in PBEsol, corrected for its size, and set against HSE06's band edges", "program": "VASP 6.6.1, with our DFT code for the band edges and the permittivity, and pydefect 0.10.1 for the correction", "known_error": "Twenty donors' levels were 0.15 eV from measured ones on average, but the seven deeper than 0.1 eV were 0.4 off and the worst 1.4, and localised holes were up to 0.8 eV too deep; formation energies were 0.5 eV off for Schottky and Frenkel pairs, nearly all in halides, and a like calculation of neutral oxygen vacancies was 0.8 eV off."}, "notes": ["The remaining notes are on the crystal's structure and ground state.", "The gap in r²SCAN is typically 20 to 30% too narrow, by our tests."], "caution": "Some of these results are doubtful; see the notes after them.", "values": {"host_band_gap_eV": 5.62, "stable_charges": [1, 0, -1], "transition_levels": [{"charges": "+1/0", "above_valence_band_eV": null, "below_conduction_band_eV": null}, {"charges": "0/-1", "above_valence_band_eV": 2.46, "below_conduction_band_eV": 3.16, "kind": "hole localised at the defect"}], "formation_energy_with_fermi_level_at_valence_band_top_eV": {"+1": 0.96, "0": 2.52, "-1": 4.97}, "formation_energy_with_fermi_level_in_mid_gap_eV": 2.16, "growth_for_these_energies": {"chemical_potentials_from_elements_at_0_K_eV": {"F": -4.07, "Se": -0.09}, "in_equilibrium_with": ["solid CsBr from the Materials Project", "solid Cs₃(B₁₂H₁₂)Br from the Materials Project", "solid BSe₂ from the Materials Project", "solid CsBF₄ from the Materials Project", "solid Cs₄B₉Se₉ from the Materials Project"]}, "unpaired_electrons": {"+1": 0, "0": 1, "-1": 0}, "capture_of_a_carrier": {"charge_before": 0, "captures": "electron", "zero_phonon_line_eV": 3.16, "relaxation_energy_eV": 1.12, "mean_phonon_energy_meV": 89, "huang_rhys_factor": null, "classical_barrier_to_nonradiative_capture_eV": 0.93, "emission_peak_if_radiative_eV": 2.04, "emission_width_at_300_K_eV": 0.77}}, "structure": {"cell": {"a": 10.721, "c": 8.887}, "sites": [["Cs", "6c", 0.1558, 0.8442, 0], ["B", "6c", 0.2308, 0.7692, 0.3657], ["B", "6c", 0.4363, 0.5637, 0.6689], ["H", "6c", 0.4338, 0.5662, 0.8046], ["H", "6c", 0.4963, 0.5037, 0.6174], ["H", "12d", 0.1076, 0.4044, 0.3236], ["Se", "2b", "1/3", "2/3", 0.2765], ["Se", "6c", 0.2258, 0.7742, 0.5969], ["Br", "2a", 0, 0, 0.254]], "relaxed_in": "r²SCAN", "starting_structure": "a calculated one from the Materials Project"}, "ground_state": {"method": "r²SCAN", "program": "our DFT code", "energy_above_hull_meV_per_atom": 0, "magnetic_order": "none"}, "notes_on_the_results": {"notes": ["Charges from +1 to −1 were calculated, in a supercell of 104 atoms whose images lie 10.7 Å apart. There, at one mean-value k-point, away from Γ, VASP relaxed ten defect structures with PBEsol, and then, with r²SCAN, the best at each charge that the defect held. A relaxation stops, often at its first step in the second functional, once it is predicted to gain under 4 meV more in the first or 8 meV in the second, and that gain is counted. One that runs out of steps may have up to 50 meV left. The size correction (after Kumagai and Oba) uses a static permittivity of 5.4 to 5.9 by axis. Of two sites it is on the one that is lowest at a charge of +1, by 0.10 eV in PBEsol. Its other charges were started only there, and on another site its levels may differ.", "Aligned by the mean electrostatic potential, HSE06's valence-band top lies 0.38 eV below r²SCAN's, and its conduction-band bottom 0.23 eV above r²SCAN's, whose gap is 5.01 eV with the supercell's settings. Unless it is said below, a deep level stays put while those edges move, so its depth changes by that edge's shift.", "The level (+1/0) isn't settled, since if the localised hole comes out too deep, it comes out too near the valence band. The crossing (+1/−1) doesn't depend on that, and lies 2.01 eV above the valence-band top. At the level (0/−1) the hole is localised on and around one B (one with 2 H and 1 Se neighbours). Its energy is taken from the orbital that it empties, in the distorted cell with that orbital filled, since r²SCAN would spread it out, and moves with the valence-band top from r²SCAN to HSE06.", "At a charge of +1, it has 3 B at 1.71 to 1.74 Å, where Se had 3 B at 2.06 Å, and lies 0.6 Å off the site. At a charge of −1, it has 1 B at 1.42 Å, where Se had 3 B at 2.06 Å (of which 2 B are now 3.20 Å away), and lies 1.4 Å off the site, and one H atom has moved 1.6 Å towards the defect's site. At a charge of 0 the defect has the localised hole. 37% of its orbital is on one B, with 36% on another B nearby. The first B's 2 bonds to H, of 1.22 Å, shorten by 0.02 Å, and its bond to Se, of 2.14 Å, shortens by 0.09 Å. The B moves 0.23 Å relative to those neighbours. Another bond of 1.75 Å, between two B, lengthens by 0.26 Å.", "By these energies the crystal can't form from Br₂ and H₂ at 1000 K and 1 bar (−1.08 eV for Br and −0.71 eV for H), so the growth that needs the least of those gases is taken, whether or not it is the best.", "At a charge of 0 the defect can capture an electron from the conduction-band bottom, which frees 3.16 eV. The atoms then move, by 6.0 amu^½ Å in mass-weighted distance, and give 1.12 eV to phonons, so the emission peaks at 2.04 eV. Of that relaxation, 0.20 eV is the correction for the cell's size, mostly for the ions' polarisation beyond it. The motion and its forces are only those within the cell. By the forces that set off that motion, the phonons' mean energy is 89 meV, and so the Huang–Rhys factor is 13. That makes the band 0.74 eV wide at half its height in the cold, and 0.77 eV at 300 K. The two states' parabolas cross 0.93 eV up, which is the classical barrier to capture without light. Any error in HSE06's gap passes into these energies. Stiff modes rule the phonons' mean energy, and far softer ones the atoms' motion, so that Huang–Rhys factor can't be trusted. The electron is taken from its band's edge, though by this method it first traps itself in this crystal, by 0.77 eV, which would lower the zero-phonon line by as much. In our tests in GaN, this method's emission peaks were 0.15 to 0.9 eV too low.", "By this method a hole also traps itself in the perfect crystal, by 0.59 eV, so no more than the rest of its depth binds it to the defect.", "These numbers aren't settled, and are only for information. Counted from the valence-band top, the runs put the level (+1/0) at 1.56 eV.", "With the Fermi level less than 0.65 eV below the conduction-band bottom its energy is below zero, so it would form until it had pushed the Fermi level back.", "Only the nearest neighbours are listed, so longer bonds may be left out. HSE06 often makes so wide a gap too narrow, by a few tenths of an eV or, in the widest, by over 2 eV, so levels may lie further from one edge or both than is given, and one just inside the true gap may be missed. The edges' error also passes into the formation energies of charged states, and of those with a shallow or localised carrier."]}, "run_times": {"this_property": ["Our DFT code, r²SCAN single point (52 atoms, 3×3×3 k-mesh): 54 s on 4 vCPUs (Intel Xeon).", "Our DFT code, HSE06 single point with band energies (52 atoms, 12 k-points, bands at 2 k-points): 2.2 min on 32 vCPUs (AMD EPYC).", "Our DFT code, r²SCAN single point with band energies (52 atoms, 36 k-points, bands at 4 k-points): 12 s on 16 vCPUs (AMD EPYC).", "Our DFT code, r²SCAN DFPT Γ-point phonons, permittivity and Born charges with their ground state (52 atoms, 3×3×3 k-mesh, further k-points of its own for the field's response): 4.3 min on 16 vCPUs (Intel Xeon).", "pydefect, finite-size charge corrections, 18 runs: 2 to 4 s each on 4 vCPUs, summing to 41 s.", "Its runs, timed or not, include those on the perfect crystal, and any on an element, but not those behind its hull of competing phases."]}}